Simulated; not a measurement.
{"formula": "Ti8CuSn2", "space_group": "C2/m", "property": "magnetic ground state among collinear orders", "method": {"name": "r²SCAN", "program": "dft", "known_error": "On metals with no moment on V to Ni or in an f shell in our tests, it told rightly whether a magnet has a net moment or is an antiferromagnet in 4 of 7, gave moments to 7 of 18 that have no magnetic order, and made weak magnets' moments several times too large. Its competing phases and elements may have used any of our builds. Put on one zero, their energies agreed within 0.13 meV per atom in nine of ten, but about one magnetic run in fifty ended in another state."}, "notes": ["The moments are spins alone, and a site's is that within a sphere whose radius is about 0.4 of its atom's shortest bond.", "A label such as Ti1 counts that element's sites, in the structure's order.", "The values with spin–orbit coupling rest on a further run, with no atom moved and the spins started along c. All the others leave it out.", "r²SCAN can give a metal moments that are too large, or that the real one lacks, and can choose the wrong order."], "caution": "Some of these results are doubtful; see the notes after them.", "structure": {"cell": {"a": 15.328, "b": 4.607, "c": 5.434, "beta": 89.81}, "sites": [["Ti", "4i", 0.0836, 0, 0.5729], ["Ti", "4i", 0.1623, 0, 0.1278], ["Ti", "4i", 0.2696, 0, 0.6584], ["Ti", "4i", 0.4578, 0, 0.7232], ["Cu", "2a", 0, 0, 0], ["Sn", "4i", 0.3499, 0, 0.1817]], "relaxed_in": "r²SCAN", "starting_structure": "a calculated one from the Alexandria database"}, "values": {"magnetic_order": "antiferromagnetic", "kind_of_order_is_decided_in_this_method": true, "net_moment_μB_per_formula_unit": 0.0, "site_moments_μB": {"Ti1": [0.22, -0.22], "Ti2": [0.71, -0.71], "Ti3": [0.84, -0.84], "Ti4": [0.45, -0.45]}, "with_spin_orbit": {"sizes_of_spin_moments_μB": {"Ti": {"from": 0.22, "to": 0.84}}}, "without_it_on_the_same_k_points": {"sizes_of_spin_moments_μB": {"Ti": {"from": 0.22, "to": 0.84}}}, "list_of_orders": [{"order": "spins opposed in none of the Ti1–Ti1 pairs at 2.68 Å, none of the Ti1–Ti2 pairs at 2.69 Å, none of the Ti4–Ti4 pairs at 2.75 Å, all of the Ti3–Ti4 pairs at 2.88 Å and none of the Ti2–Ti3 pairs at 3.05 Å", "energy_meV_per_magnetic_atom": 0}, {"order": "the ground state's order (spins opposed in none of the Ti1–Ti1 pairs at 2.68 Å, all of the Ti1–Ti2 pairs at 2.69 Å, none of the Ti4–Ti4 pairs at 2.75 Å, all of the Ti3–Ti4 pairs at 2.88 Å and all of the Ti2–Ti3 pairs at 3.05 Å)", "energy_meV_per_magnetic_atom": 0.3}, {"order": "spins opposed in all of the Ti1–Ti1 pairs at 2.68 Å, all of the Ti1–Ti2 pairs at 2.69 Å, all of the Ti4–Ti4 pairs at 2.75 Å, all of the Ti3–Ti4 pairs at 2.88 Å and all of the Ti2–Ti3 pairs at 3.05 Å", "energy_meV_per_magnetic_atom": 2.3}]}, "ground_state": {"method": "r²SCAN", "program": "dft", "energy_above_hull_meV_per_atom": 55}, "notes_on_the_results": {"notes": ["By their coarse meshes of k-points, the list's energies can be several meV off.", "Spins are parallel out to 2.78 Å, and opposed in all of the Ti3–Ti4 pairs at 2.91 Å and in all of the Ti3–Ti3 pairs at 2.94 Å. That leaves out the Ti atoms with smaller moments.", "This is the lowest state found from 51 collinear starts. The list's distances and energies, per magnetic atom, are from rougher runs with fewer k-points, on the structure relaxed from parallel spins. With the two compared states relaxed and with the full k-points, this state lies 5.1 meV per magnetic atom below the state that parallel spins led to. The order that is lowest in the list ends 5.1 meV per magnetic atom above this one. Some spins of a parallel start turned over by themselves, so there is no relaxed parallel state to compare with. The list leaves out further states, from +8.4 up. The atoms that count as magnetic here are 3/4 of the Ti."]}}